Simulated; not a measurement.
{"formula": "C16H12FeN6S4", "space_group": "P2_1/c", "property": "orbital make-up of the electronic states", "method": {"name": "r²SCAN+rVV10, with Löwdin's projections of the states", "program": "our DFT code", "known_error": "In our tests on 61 crystals, our DFT code and VASP agreed within 0.05 eV on a centre and 1 point on a share nine times in ten, but another choice of orbitals often changes a share by 10 to 60% of itself, and typically moves a centre by 0.1 eV, or by 0.3 for an early metal's d and 0.7 for a metal's p."}, "notes": ["Our DFT code projects the states on free atoms' orbitals, made orthogonal by Löwdin's method, and our own script averages over energy, so counts and shares are approximate.", "A shell's centre is the mean energy of the middle 80% of its filled states, over all its element's atoms, and its marks are the means around their 10% and 90% points. Its count includes its share of the bonds, so a formally empty shell has one too.", "Energies are from the Fermi level, and states are counted down to −12 eV. A shell may have gaps between its marks, so its centre is a mean and needn't be a level. Weight in a distant band can pull a mark far out, and the centre too.", "Densities of states are of both spins, and are converged to about 5%, except beside narrow peaks and in dips. Those at the Fermi level are averaged over about 0.1 eV, so beside a steep edge they take in its tail.", "The rest of the states lies in shells that aren't named, such as most elements' outer s, or in no orbital, as between the atoms. Most metals' empty p shells aren't projected on, so their neighbours' counts and shares take in part of that weight.", "The remaining notes are on the crystal's structure and ground state.", "Without a U, r²SCAN+rVV10 can turn an insulating salt or complex with moments into a metal.", "r²SCAN+rVV10 can give a metal moments that are too large, or that the real one lacks, and can choose the wrong order."], "caution": "Some of these results are doubtful; see the notes after them.", "structure": {"cell": {"a": 5.685, "b": 11.317, "c": 14.687, "beta": 94.76}, "sites": [["Fe", "2a", 0, 0, 0], ["C", "4e", 0.0476, 0.0221, 0.5404], ["C", "4e", 0.0761, 0.6605, 0.6807], ["C", "4e", 0.2571, 0.5219, 0.0909], ["C", "4e", 0.3274, 0.0293, 0.6762], ["C", "4e", 0.396, 0.6153, 0.061], ["C", "4e", 0.41, 0.153, 0.3852], ["C", "4e", 0.4776, 0.6227, 0.4451], ["C", "4e", 0.4795, 0.0127, 0.2719], ["N", "4e", 0.0285, 0.5942, 0.6201], ["N", "4e", 0.2883, 0.5897, 0.4588], ["N", "4e", 0.3516, 0.1015, 0.3037], ["H", "4e", 0.0369, 0.5955, 0.9276], ["H", "4e", 0.2094, 0.1342, 0.2639], ["H", "4e", 0.2271, 0.1018, 0.7015], ["H", "4e", 0.354, 0.6593, -0.0037], ["H", "4e", 0.2965, 0.2237, 0.405], ["H", "4e", 0.421, 0.5204, 0.7049], ["S", "4e", 0.1429, 0.7485, 0.766], ["S", "4e", 0.2599, 0.1689, 0.0752]], "relaxed_in": "r²SCAN+rVV10", "starting_structure": "a measured one from the Crystallography Open Database"}, "values": {"filled_shells": {"Fe 3d": {"electrons_per_atom": 6.1, "centre_eV": -3.94, "lower_mark_eV": -7.0, "upper_mark_eV": -0.9}, "C 2p": {"electrons_per_atom": 2.5, "centre_eV": -6.37, "lower_mark_eV": -9.7, "upper_mark_eV": -3.4}, "N 2p": {"electrons_per_atom": 3.5, "centre_eV": -5.81, "lower_mark_eV": -9.6, "upper_mark_eV": -2.0}, "H 1s": {"electrons_per_atom": 0.6, "centre_eV": -7.94, "lower_mark_eV": -11.3, "upper_mark_eV": -5.4}, "S 3p": {"electrons_per_atom": 4.3, "centre_eV": -3.49, "lower_mark_eV": -7.3, "upper_mark_eV": -1.7}}, "states_at_the_fermi_level_per_eV_per_atom": 0.13, "mean_states_per_eV_per_atom_in_ranges_from_the_fermi_level": {"−1.5 to 0 eV": 0.035, "−0.3 to 0 eV": 0.073, "0 to 0.3 eV": 0.12, "0 to 1.5 eV": 0.068}, "shares_at_the_fermi_level_percent": {"Fe 3d": 44, "C 2p": 42, "N 2p": 10, "S 3p": 3, "the rest": 2}, "states_at_the_fermi_level_per_eV_per_atom_of_its_element": {"Fe 3d": 2.29, "C 2p": 0.14, "N 2p": 0.084, "H 1s": 0.0, "S 3p": 0.035}}, "ground_state": {"method": "r²SCAN+rVV10", "program": "our DFT code", "energy_above_hull_meV_per_atom": 243, "magnetic_order": "ferromagnetic", "kind_of_order_is_decided_in_this_method": false}, "notes_on_the_results": {"notes": ["What a shell has below the lowest energy that is counted, as in the 2s bands of N, O and F, is left out, so its count can be short. That limit may run through a band here, so the marks and centres of H 1s may depend on it.", "Within 1.5 eV of the Fermi level the density of states, per eV and atom and averaged over about 0.1 eV, is highest (0.16) at +0.80 eV. It stays above half of that from +0.68 to +1.03 eV. Unaveraged, it is under 0.002, as in a gap or a very light band, from about −1.13 to −0.38 eV.", "The remaining notes are on the crystal's structure and ground state.", "The magnetic order is undecided, since the lowest states are too close to rank with confidence.", "The ground state's Fermi level lies about 0.4 eV above a gap of about 0.8 eV, with 2 electrons between them for every 78 atoms, and about 1.0 eV below a gap of about 0.6 eV, with 8 holes between them for every 78 atoms."]}, "run_times": {"this_property": ["Our DFT code, r²SCAN+rVV10 single point with density of states (78 atoms, 84 k-points, 360-point k-mesh for the density of states, spin-polarised): 12 min on 16 vCPUs (AMD EPYC)."]}}